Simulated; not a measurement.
{"formula": "Ba3In2O5Cl2", "space_group": "I4/mmm", "property": "large polarons", "method": {"name": "r²SCAN, by Fröhlich's model and Feynman's solution of it, from the band masses, the Born charges and the vibrations at Γ", "program": "dft", "known_error": "In our tests on six simple semiconductors and halides, the electrons' coupling lay within 20% of the value that follows from measurements in five (listed by Devreese, arXiv:cond-mat/0004497) and was half of it in CuCl (whose measured phonon we took from memory), and holes, edges of d or f bands and compounds of Pb, Bi or Po weren't tested."}, "notes": ["Spin–orbit coupling is left out. Where an edge is made of the levels of In, other than s levels, it can change that carrier's mass severalfold, and the other values change with the mass.", "Masses are in electron masses, at the polar phonons' energy from each band edge, and α is the Fröhlich coupling. The model leaves out short-range forces, which can trap a carrier whatever its α.", "Here k is in the reciprocal vectors of the cell that is given.", "The remaining notes are on the crystal's structure and ground state.", "The gap of an oxide of Zn, Cd, In or tetravalent Sn in r²SCAN is often half the real one."], "caution": "Some of these results are doubtful; see the notes after them.", "structure": {"cell": {"a": 4.254, "c": 25.125}, "sites": [["Ba", "2a", 0, 0, 0], ["Ba", "4e", 0, 0, 0.1605], ["In", "4e", 0, 0, 0.4177], ["O", "2b", 0, 0, 0.5], ["O", "8g", 0, 0.5, 0.0933], ["Cl", "4e", 0, 0, 0.2952]], "relaxed_in": "r²SCAN", "starting_structure": "a measured one from the Crystallography Open Database"}, "values": {"electron_frohlich_coupling": 2.65, "electron_polaron_binding_meV": 95, "electron_polaron_mass_m_e": 0.58, "hole_frohlich_coupling": 4.76, "hole_polaron_binding_meV": 176, "hole_polaron_mass_m_e": null, "mean_longitudinal_polar_phonon_meV": 35}, "ground_state": {"method": "r²SCAN", "program": "dft", "energy_above_hull_meV_per_atom": 0, "magnetic_order": "none"}, "notes_on_the_results": {"notes": ["ε∞ is 3.85 and ε₀ is 24.2, and 1/ε∞ − 1/ε₀, as a mean over directions, is 0.217. The longitudinal polar modes that screen most lie between 12 and 73 meV. One mean stands for them only roughly.", "Electrons, at Γ: the conductivity mass is 0.32, and α uses ⟨√m⟩² = 0.34. Summed over the polar modes, α is 2.65, and with a mean phonon of 35 meV the length √(ħ/2mω) is 18.0 Å. The polaron is bound by 95.2 meV, and its mass is 0.58.", "Holes, at the zone-boundary point k = (0.5, 0.5, 0.5): the conductivity mass is 0.88, and α uses ⟨√m⟩² = 1.1, over 2 bands. Summed over the polar modes, α is 4.76, and with a mean phonon of 34 meV the length √(ħ/2mω) is 10.0 Å. The polaron is bound by 176 meV, and its mass is 11. With the band's anisotropy, the coupling is taken to add to the polaron's mass as α = 6.78 would in a round band. The bands' mixing, which is left out, would make the polaron heavier. By direction and band, the masses run from about 0.54 to 8.5 or more, so one mass stands for them only roughly. The polaron's mass counts as no value, since at so strong a coupling it rises steeply with any error in α, and the carrier may trap itself."]}, "run_times": {"this_property": ["r²SCAN DFPT Γ-point phonons, permittivity and Born charges with their ground state (12 atoms, 100 k-points, further k-points of its own for the field's response): 94 s on 4 vCPUs (Intel Xeon 6975P-C).", "r²SCAN single point with band energies, 2 runs (12 atoms, 49 k-points, bands at 49 k-points): 16 to 17 s each on 4 vCPUs (AMD EPYC).", "Together these used 8.5 vCPU-minutes."]}}